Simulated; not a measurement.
{"formula": "Ti2FePtSb2", "space_group": "I-42d", "property": "point defect", "of": {"defect": "N on Sb's site"}, "method": {"name": "r²SCAN supercell at one k-point, searched from several starting structures in PBEsol, corrected for its size, and set against HSE06's band edges", "program": "VASP 6.6.1, with our DFT code for the band edges and the permittivity, and pydefect 0.10.1 for the correction"}, "notes": ["Charges from +4 to −4 were calculated, in a supercell of 60 atoms whose images lie 11.3 Å apart. There, at one mean-value k-point, away from Γ, VASP relaxed 37 defect structures with PBEsol, and then, with r²SCAN, the best at each charge that the defect held. A relaxation stops, often at its first step in the second functional, once it is predicted to gain under 4 meV more in the first or 8 meV in the second, and that gain is counted. One that runs out of steps may have up to 50 meV left. The size correction (after Kumagai and Oba) uses a static permittivity of 32 to 34 by axis.", "N₂ is taken as no richer than at 1000 K and 1 bar, and all else is at 0 K."], "caution": "The crystal's structure or ground state is in some doubt; see the notes after the results.", "structure": {"cell": {"a": 6.056, "c": 11.966}, "sites": [["Ti", "8d", 0.2374, 0.25, 0.125], ["Fe", "4a", 0, 0, 0], ["Pt", "4b", 0, 0, 0.5], ["Sb", "8d", 0.769, 0.25, 0.125]], "relaxed_in": "r²SCAN", "starting_structure": "a calculated one from the Open Quantum Materials Database"}, "values": {"host_band_gap_eV": 1.59, "stable_charges": null, "transition_levels": [{"charges": "+2/+1", "above_valence_band_eV": 0.4, "below_conduction_band_eV": 1.2}, {"charges": "+1/0", "above_valence_band_eV": null, "below_conduction_band_eV": null}, {"charges": "0/-2", "above_valence_band_eV": null, "below_conduction_band_eV": null}, {"charges": "-2/-3", "above_valence_band_eV": null, "below_conduction_band_eV": null}, {"charges": "-3/-4", "above_valence_band_eV": 0.99, "below_conduction_band_eV": 0.61}], "formation_energy_with_fermi_level_at_valence_band_top_eV": {"+2": 4.96, "+1": 5.35, "0": null, "-1": 6.97, "-2": null, "-3": 8.23, "-4": 9.21}, "formation_energy_with_fermi_level_in_mid_gap_eV": null, "growth_for_these_energies": {"favours_the_defect": "most", "chemical_potentials_from_elements_at_0_K_eV": {"N": -3.01, "Sb": -0.63}, "in_equilibrium_with": ["elemental Fe", "solid Ti₃Pt₄Sb₄ from OQMD", "solid Ti₆N₅ from Alexandria", "solid TiPt from the Materials Project"]}, "unpaired_electrons": {"+2": 0, "+1": 3, "0": 2, "-2": 0, "-3": null, "-4": null}}, "ground_state": {"method": "r²SCAN", "program": "our DFT code", "energy_above_hull_meV_per_atom": 0, "magnetic_order": "none"}, "notes_on_the_results": {"notes": ["Aligned by the mean electrostatic potential, HSE06's valence-band top lies 0.26 eV below r²SCAN's, and its conduction-band bottom 0.29 eV above r²SCAN's, whose gap is 1.05 eV with the supercell's settings. These values leave out spin–orbit coupling, which narrows the ground state's gap by 0.05 eV. Unless it is said below, a deep level stays put while those edges move, so its depth changes by that edge's shift.", "At a charge of +1, with three unpaired electrons and 40% of the atoms' spin on four Fe, it has 2 Fe at 1.86 Å and 3 Ti at 1.97 to 3.03 Å, where Sb had 2 Fe at 2.55 Å, 2 Pt at 2.68 Å and 5 Ti at 2.84 to 3.03 Å (of which 2 Ti are now 3.29 Å away and 2 Pt are now 3.39 Å away), and lies 0.9 Å off the site. At a charge of +2, it has 2 Fe at 1.75 Å and 5 Ti at 2.09 to 3.17 Å, where Sb had 2 Fe at 2.55 Å, 2 Pt at 2.68 Å and 5 Ti at 2.84 to 3.03 Å (of which 2 Pt are now 3.32 Å away), and lies 0.9 Å off the site. At a charge of −3, with one unpaired electron and 59% of the atoms' spin on two Fe and three Ti, it has 3 Ti at 1.90 to 2.02 Å and 1 Fe at 1.91 Å, where Sb had 2 Fe at 2.55 Å, 2 Pt at 2.68 Å and 5 Ti at 2.84 to 3.03 Å (of which 2 Ti are now 3.49 to 4.17 Å away, 1 Fe is now 3.07 Å away and 2 Pt are now 3.08 to 3.86 Å away), and lies 1.4 Å off the site, and one Ti atom has moved 1.3 Å towards the defect's site. At a charge of −4, with two unpaired electrons, it has 3 Ti at 1.86 to 2.04 Å and 1 Fe at 1.91 Å, where Sb had 2 Fe at 2.55 Å, 2 Pt at 2.68 Å and 5 Ti at 2.84 to 3.03 Å (of which 2 Ti are now 3.42 to 4.11 Å away, 1 Fe is now 3.08 Å away and 2 Pt are now 3.12 to 3.85 Å away), and lies 1.4 Å off the site, and one Ti atom has moved 1.3 Å towards the defect's site.", "The following capture's numbers are only for information, and aren't settled, since the energy of one of its two charges isn't. At a charge of +1 the defect can capture an electron from the conduction-band bottom, which frees 0.80 eV. Its luminescence isn't settled, since with the atoms held the charge of 0 came out below its relaxed state, so these numbers are only for information. The relaxation is −0.07 eV within the cell, and −0.04 eV with the correction for its size, which would put the emission's peak at 0.84 eV. This capture is at the level (+1/0), 0.79 eV above the valence-band top and 0.80 eV below the conduction-band bottom. That isn't among the levels above, since the state at a charge of 0 misses being stable by 0.07 eV where it comes nearest. In that state, with two unpaired electrons and 44% of the atoms' spin on three Fe, it has 2 Fe at 1.82 Å and 5 Ti at 1.97 to 3.15 Å, where Sb had 2 Fe at 2.55 Å, 2 Pt at 2.68 Å and 5 Ti at 2.84 to 3.03 Å (of which 2 Pt are now 3.42 Å away), and lies 1.0 Å off the site.", "The spin isn't settled, since with three unpaired electrons the charge of −3 lies only about 0.01 eV higher than with one; and with no unpaired electrons the charge of −4 lies only about 0.07 eV higher than with two.", "The closed shell at a charge of −2 came out unstable beside a stable open one, from whose structure it wasn't started. So a lower form or spin of it may have been missed, and its energy and levels aren't settled. At a charge of 0 the search missed a lower structure, that of the next charge, so its energy and levels aren't settled. That charge may be the lowest in mid-gap, so the energy there isn't settled.", "These numbers aren't settled, and are only for information. The charges that came out stable are +2, +1, −3 and −4. With the Fermi level at the valence-band top, the formation energy came out at 5.06 eV at a charge of +4, 5.15 eV at +3, 6.14 eV at 0 and 7.94 eV at −2. Counted from the valence-band top, the runs put the level (+1/−3) at 0.72 eV. In mid-gap the formation energy came out at 5.84 eV.", "Its structure at a charge of −2 isn't described here, and may differ by bonds that are broken or made. Each charge's spin was chosen at a k-point that splits degenerate levels, and in PBEsol unless another came close there, so a higher one may be the true one. An electron that might trap itself beside it wasn't sought. Only the nearest neighbours are listed, so longer bonds may be left out. HSE06 may make the gap of a non-magnetic compound of Fe far too wide, as it does pyrite's by over 1 eV, so levels may lie nearer one edge or both than is given. The edges' error also passes into the formation energies of charged states, and of those with a shallow or localised carrier.", "The remaining notes are on the crystal's structure and ground state.", "Without spin–orbit coupling, a narrow gap in r²SCAN of a compound of Sb, Te, Hg or Tl can be too wide as well as too narrow."], "on_the_method": {"known_error": "This sort of defect wasn't checked systematically, but donors' levels deeper than 0.1 eV were 0.4 eV from measured ones on average, and anion vacancies' 0.6 eV; formation energies were 0.5 eV off for Schottky and Frenkel pairs, nearly all in halides, and a like calculation of neutral oxygen vacancies was 0.8 eV off."}}, "run_times": {"this_property": ["Our DFT code, r²SCAN single point (12 atoms, 75 k-points): 9 s on 4 vCPUs (AMD EPYC).", "Our DFT code, HSE06 single point with band energies (12 atoms, 75 k-points, bands at 4 k-points): 1.8 min on 16 vCPUs (AMD EPYC).", "Our DFT code, r²SCAN single point with band energies (12 atoms, 5×5×5 k-mesh, bands at 4 k-points): 9 s on 4 vCPUs (AMD EPYC).", "Our DFT code, r²SCAN DFPT Γ-point phonons, permittivity and Born charges with their ground state (12 atoms, 5×5×5 k-mesh, further k-points of its own for the field's response): 55 s on 16 vCPUs (AMD EPYC).", "pydefect, finite-size charge corrections, 46 runs: 2 to 3 s each on 4 vCPUs (AMD EPYC), summing to 1.7 min.", "Its runs, timed or not, include those on the perfect crystal, and any on an element, but not those behind its hull of competing phases."]}}